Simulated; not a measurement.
{"formula": "EuAu3In3", "space_group": "Pmmn", "property": "altermagnetism and spin splitting", "method": {"name": "r²SCAN", "program": "dft", "known_error": "Its classing of a given order agreed with a second analysis for all 137 antiferromagnets in our tests, so it is as sure as the calculated order and structure."}, "notes": ["These values belong to the calculated collinear order, which may well not be the real one, and another order would have others.", "The values leave out spin–orbit coupling.", "The remaining notes are on the crystal's structure and ground state.", "r²SCAN puts Eu's filled 4f levels too high, which narrows the gap of a compound of divalent Eu or closes it, and its volume can be 5% too small.", "r²SCAN can choose the wrong magnetic order in a metal."], "caution": "The crystal's structure or ground state is in some doubt; see the notes after the results.", "values": {"is_altermagnet": false, "largest_spin_moment_within_a_sphere_μB": 6.86}, "structure": {"origin_choice": 2, "cell": {"a": 4.558, "b": 7.72, "c": 9.183}, "sites": [["Eu", "2a", 0.25, 0.25, 0.2248], ["Au", "2b", 0.25, 0.75, 0.4473], ["Au", "4e", 0.25, 0.0151, 0.9092], ["In", "2b", 0.25, 0.75, 0.1325], ["In", "4e", 0.25, 0.0492, 0.6153]], "relaxed_in": "r²SCAN", "starting_structure": "a calculated one from the Materials Project"}, "ground_state": {"method": "r²SCAN", "program": "dft", "energy_above_hull_meV_per_atom": 0, "magnetic_order": "antiferromagnetic", "kind_of_order_is_decided_in_this_method": false}, "notes_on_the_results": {"notes": ["In the calculated order, spins are opposed in all of the Eu–Eu pairs at 4.56 Å and in half at 6.09 Å. The real crystal's pattern can be another.", "It isn't an altermagnet, since a translation takes one spin's atoms to the other's, which makes the two spins' bands the same at every k-point. None of the orders that were searched is one.", "The remaining notes are on the crystal's structure and ground state.", "The magnetic order is undecided, since the lowest states are too close to rank with confidence.", "Spin–orbit coupling takes the ground state's density of states at the Fermi level from 0.41 to 0.51 per eV per atom."]}}